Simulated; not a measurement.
{"formula": "TbErAg2Se4", "space_group": "Cmm2", "property": "point defect", "of": {"defect": "Se vacancy", "site": ["Se", "4e", 0, 0.3005, 0.2757]}, "method": {"name": "DD-RSH-CAM supercell at one k-point, with the atoms held where r²SCAN left them after a search in PBEsol, and corrected for its size", "program": "VASP 6.6.1, with our DFT code for the band gap and the permittivities, and pydefect 0.10.1 for the correction", "known_error": "Seven anion vacancies' levels were 0.2 eV from measured ones on average."}, "notes": ["Only the nearest neighbours are listed, so longer bonds may be left out.", "The remaining notes are on the crystal's structure and ground state.", "Tb and Er are calculated as trivalent, with their 4f electrons held in the core, so those moments and levels are left out. Their PAW files are pslibrary's, regenerated with an added f projector that was set by agreement with VASP.", "r²SCAN puts Cu's and Ag's filled d levels too high, so such a compound's gap is typically 0.6 to 1.1 eV too narrow, and can close."], "caution": "Some of these results are doubtful; see the notes after them.", "structure": {"cell": {"a": 9.553, "b": 9.552, "c": 4.262}, "sites": [["Ag", "4c", 0.25, 0.25, 0], ["Tb", "2a", 0, 0, 0.2108], ["Er", "2b", 0, 0.5, 0.7845], ["Se", "4d", 0.204, 0, 0.7191], ["Se", "4e", 0, 0.3005, 0.2757]], "relaxed_in": "r²SCAN", "starting_structure": "a calculated one from the Open Quantum Materials Database"}, "values": {"host_band_gap_eV": 2.06, "stable_charges": [2, 0], "further_charges_may_be_stable": true, "transition_levels": [{"charges": "+2/0", "above_valence_band_eV": 0.97, "below_conduction_band_eV": 1.09}]}, "ground_state": {"method": "r²SCAN", "program": "our DFT code", "energy_above_hull_meV_per_atom": 0, "magnetic_order_without_4f_moments": "none"}, "notes_on_the_results": {"notes": ["Charges from +2 to 0 were calculated, in a supercell of 48 atoms whose images lie 9.6 Å apart. There, at one mean-value k-point, away from Γ, VASP relaxed eight defect structures with PBEsol, and then, with r²SCAN, the best at each charge that the defect held. A relaxation stops, often at its first step in the second functional, once it is predicted to gain under 4 meV more in the first or 8 meV in the second, and that gain is counted. One that runs out of steps may have up to 50 meV left. The size correction (after Kumagai and Oba) uses a static permittivity of 17.3 to 17.9 by axis. Of two sites it is on the one that is lowest at a charge of +2, by 0.07 eV in PBEsol. Its other charges were started only there, and on another site its levels may differ.", "VASP then ran DD-RSH-CAM on three of the defect's structures and on the perfect cell, with the atoms held. Those are the states that were stable in r²SCAN or might become so, and the hybrid hasn't tested any other charge. The valence-band top is the perfect cell's highest level, moved by r²SCAN's step from its k-point to the true top, and the gap of 2.1 eV is DD-RSH-CAM's by our DFT code. The 4f electrons of Tb and Er are held in the core, so any band edge, level or trapping that they would bring is left out. DD-RSH-CAM's share of exact exchange falls from 100% at short range to 13% at long range, which is the inverse of the crystal's electronic permittivity, and is half way between at 0.4 Å.", "As the Fermi level rises through the gap, the defect's charge goes from +2 to 0. (+2/0) lies 0.97 eV above the valence-band top and 1.09 eV below the conduction-band bottom. It takes more than one electron at once (negative U), and there the charge +1 lies 0.33 eV higher. No negative state was found to be stable in the gap.", "Counting from the valence-band top, the study from r²SCAN's energies, in HSE06's gap of 1.8 eV, has (+2/0) at 0.62 eV. That puts (+2/0) 1.20 eV below HSE06's conduction-band bottom.", "At a charge of +2, its 2 nearest Ag (at first 2.71 Å away) move by 0.5 to 0.7 Å outwards, its 2 nearest Er (at first 2.83 to 2.89 Å away) move about 0.35 Å outwards, and its nearest Tb (at first 2.88 Å away) moves about 0.4 Å outwards. At a charge of 0, one Ag atom nearby moves 1.5 Å towards the site, and then has 1 Ag at 2.72 Å, 2 Se at 3.13 to 3.23 Å, 2 Er at 3.15 to 3.30 Å and 1 Tb at 3.24 Å, while one other Ag atom moves 1.2 Å towards the site.", "No run was made at a negative charge, since the search stops where PBEsol shows no level of the defect's own for more electrons, so such a state isn't ruled out."]}, "run_times": {"this_property": ["Our DFT code, r²SCAN DFPT permittivity and Born charges with their ground state (8 atoms, 128 k-points, 1,024-point k-mesh for the field's response in a reduced basis): 2.5 min on 16 vCPUs (AMD EPYC).", "Our DFT code, RPA@r²SCAN dielectric matrix at one q-point with its ground state (8 atoms, 2 k-points, 811 empty bands, 150 eV screening cutoff): 8 s on 16 vCPUs (AMD EPYC).", "Our DFT code, DD-RSH-CAM single point (8 atoms, 105 k-points): 2.8 min on 16 vCPUs (Intel Xeon).", "Our DFT code, DD-RSH-CAM's screened stand-in single point with band energies (8 atoms, 105 k-points, bands at 3 k-points): 98 s on 16 vCPUs (AMD EPYC).", "Our DFT code, r²SCAN single point (8 atoms, 48 k-points): 22 s on 4 vCPUs (Intel Xeon).", "Our DFT code, HSE06 single point with band energies (8 atoms, 105 k-points, bands at 3 k-points): 94 s on 16 vCPUs (AMD EPYC).", "Our DFT code, r²SCAN single point with band energies (8 atoms, 108 k-points, bands at 4 k-points): 29 s on 4 vCPUs (Intel Xeon).", "Our DFT code, r²SCAN DFPT Γ-point phonons, permittivity and Born charges with their ground state (8 atoms, 128 k-points, 1,024-point k-mesh for the field's response in a reduced basis): 8.3 min on 16 vCPUs (Intel Xeon).", "pydefect, finite-size charge corrections, 10 runs: 2 to 3 s each on 4 vCPUs (Intel Xeon), summing to 23 s.", "Its runs, timed or not, include those on the perfect crystal, and the semilocal search for the defect's structures."]}}